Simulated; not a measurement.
{"formula": "CuNi5S8", "space_group": "F-43m", "property": "electric field gradients and quadrupole couplings", "method": {"name": "r²SCAN", "program": "our DFT code", "known_error": "In our tests on 74 crystals, none a known magnet or with a U, 83 quadrupole couplings lay typically 10% from the measured ones, but small ones can be far off, and in four salts with nearly degenerate d orbitals Fe's Mössbauer splittings were mostly 1.6 to 3 times too large."}, "notes": ["The gradients are for atoms at rest. Vzz is the tensor's principal value of largest size. A coupling is the size of eQVzz/h, for the isotope's tabulated quadrupole moment Q (Stone, IAEA, INDC(NDS)-0833, 2021). A site's number counts its element's sites in the structure's order.", "The gradients are those of the magnetic state, whose order, uneven filling of the orbitals or slight distortion can give a site a gradient or an asymmetry that the structure's symmetry forbids. Where it makes a site's atoms differ, the largest is given. An NQR line leaves out the hyperfine field of that order, which would split it.", "The remaining notes are on the crystal's structure and ground state.", "Without a U, r²SCAN can turn an insulating sulfide or selenide with moments into a metal, as r²SCAN did GaV₄S₈ in our tests, though most such metals had no gap in HSE06 either.", "r²SCAN can give a metal moments that are too large, or that the real one lacks, and can choose the wrong order."], "caution": "Some of these results are doubtful; see the notes after them.", "values": {"sites": {"Cu": {"Vzz_1e21_V_per_m2": 0.0}, "Ni1": {"Vzz_1e21_V_per_m2": 0.0}, "Ni2": {"Vzz_1e21_V_per_m2": -2.21, "asymmetry": 0.0, "isotope": "61Ni", "quadrupole_coupling_size_MHz": 8.68, "highest_NQR_line_MHz": 4.34}, "S1": {"Vzz_1e21_V_per_m2": 0.13, "asymmetry": 0.0, "Vzz_axis": "along ⟨111⟩ (towards a neighbouring Ni)", "isotope": "33S", "quadrupole_coupling_size_MHz": 0.225, "highest_NQR_line_MHz": 0.112}, "S2": {"Vzz_1e21_V_per_m2": -0.36, "asymmetry": 0.0, "Vzz_axis": "along ⟨111⟩ (towards a neighbouring Cu)", "isotope": "33S", "quadrupole_coupling_size_MHz": 0.603, "highest_NQR_line_MHz": 0.301}}}, "structure": {"cell": {"a": 9.487}, "sites": [["Cu", "4a", 0, 0, 0], ["Ni", "4c", 0.25, 0.25, 0.25], ["Ni", "16e", 0.6249, 0.6249, 0.6249], ["S", "16e", 0.3836, 0.3836, 0.3836], ["S", "16e", 0.8644, 0.8644, 0.8644]], "relaxed_in": "r²SCAN", "starting_structure": "a calculated one from the Alexandria database"}, "ground_state": {"method": "r²SCAN", "program": "our DFT code", "energy_above_hull_meV_per_atom": 4, "magnetic_order": "ferrimagnetic"}, "notes_on_the_results": {"notes": ["At S1, a coarser mesh of k-points changes the gradient by 9%.", "At S2, a coarser mesh of k-points changes the gradient by 21%.", "By Löwdin's projections, S1's p orbital along the axis of Vzz holds 1.53 electrons, and the two across it 1.53 each on average; S2's p orbital along the axis of Vzz holds 1.57 electrons, and the two across it 1.53 each on average. These counts move charge from anions to cations, so they compare only between sites with like neighbours, and to about 0.03 electron. In our tests an imbalance of under 0.2 electron followed the gradient poorly.", "The gradient at Ni2 is less sure than the known error says. In our repeats of gradients over 0.3 × 10²¹ V/m² that passed our other checks, our DFT code's and VASP's sizes differed by over a quarter at 17 of 48 sites of Ni and 12 of 44 of Ir, against 4% of all others.", "At Ni2, a coarser mesh of k-points may change the gradient by up to a quarter, or by 0.04 × 10²¹ V/m² where it is small."]}, "run_times": {"this_property": ["Our DFT code, r²SCAN single point with electric field gradients (14 atoms, 1,024 k-points, spin-polarised): 44 s on 16 vCPUs (AMD EPYC).", "Our DFT code, r²SCAN single point with electric field gradients (14 atoms, 432 k-points, spin-polarised): 89 s on 4 vCPUs (AMD EPYC).", "Our DFT code, r²SCAN single point (14 atoms, 432 k-points, spin-polarised): 2.0 min on 4 vCPUs (Intel Xeon).", "Together these used 26 vCPU-minutes."]}}